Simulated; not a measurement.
{"material": "Ni(001) on LiCl(110) (rock salt structure)", "family": "metal films on oxides and halides", "design": {"metal": "Ni(001)", "substrate": "LiCl(110)"}, "interface": "Ni(001) on LiCl(110) (rock salt structure)", "metal_structure": "fcc", "model": "A clean film on a clean face, at 0 K. It is strained to a common cell with at least six of its atoms to a layer, and never to a smaller one or a multiple of that, even where the two lattices match, so it usually meets the face at many different sites. The work of adhesion is the work to part them, or twice the metal's surface energy if that is less. The contact angle follows from it by the Young–Dupré equation.", "method": "r²SCAN+rVV10 with PAW at 450 eV, in the DFT code. The learned potential PET-MAD searched for the face's reconstruction and the film's placing, and DFT relaxed the lowest that it found, with the ceramic's lower half held and the film's outer layers rigid. There is no dipole correction. Each material's crystal and surface energy, and an insulator's band edges, were calculated once beforehand, and aren't among this design's timed runs.", "check_against_measurements": {"summary": "The work of adhesion was compared with published wetting, mostly read at second hand (Harding 1970, Ogino 1973, Li 1992, Gladkikh 2015, and others). Nearly all is of liquid drops, whose works were divided by 0.78, the median ratio of the liquids' measured tensions to the calculated surface energies. On 46 pairs, changes were 0.73 J/m² off, against 0.84 for predicting none, but changes of substrate alone were no better than predicting none, and Fe, Co and Ni on silica came out about 1 J/m² too low. So the least change is supported only for a change of metal. A single contact angle, fitted to all pairs, does better, at 0.60. Pairs that reacted in the laboratory were left out, though some are allowed here, such as Ti on MgO. The angle was not scored, and the height and the barrier are unchecked. Three pairs that were found later, on Y₂O₃ and BaTiO₃, were missed by 0.4 to 0.6 J/m², and leave those figures nearly as they are. Only 16 of the listed crystals were compared, so the rest are unchecked, as are films of Sb, Bi and compounds.", "properties": {"work of adhesion": {"bar": "missed, with an error in a change of 0.73 J/m² where at most 0.45 was allowed, and 73% of signs right where 80% were needed", "least_change_taken_as_resolved": "0.8 J/m²"}}, "failed": {"a work of adhesion's change between two substrates": "an error in a change of 0.68 J/m², against a bar of 0.45 and 0.60 for predicting no change"}}, "warnings": ["The pair was screened for reactions by a potential with no spin, which can miss this metal's."], "work_of_adhesion_J_per_m2": 0.82, "work_to_part_J_per_m2": 0.82, "work_to_part_before_sides_relax_J_per_m2": 0.95, "work_to_part_by_PET_MAD_J_per_m2": 0.61, "given_back_as_sides_relax_J_per_m2": {"film": 0.08, "ceramic": 0.05}, "contact_angle_degrees": 136, "metal_surface_energy_J_per_m2": 2.91, "ceramic_surface_energy_mean_of_both_faces_J_per_m2": 0.5, "first_layer_above_highest_ceramic_atom_angstrom": 2.24, "first_layer_to_nearest_ceramic_atom": {"Ni–Cl": {"least_angstrom": 2.31, "mean_angstrom": 2.95, "film_atoms": 6, "film_atoms_near_the_least": 3, "near_means_within_angstrom": 0.35}, "Ni–Li": {"least_angstrom": 2.53, "mean_angstrom": 2.97, "film_atoms": 6, "film_atoms_near_the_least": 3, "near_means_within_angstrom": 0.35}}, "in_the_top_angstrom_of_a_cell_of_the_bare_face": "1 Cl and 1 Li", "area_angstrom2": 36.5, "film_principal_strains": [0.0362, -0.023], "angle_as_laid_between_film_shortest_in_plane_bond_and_face_shortest_repeat_degrees": 0.0, "k_mesh": [5, 4, 1], "electron_barrier_with_HSE06_edges_eV": 3.62, "ceramic_HSE06_gap_on_its_mesh_eV": 7.91, "barrier_range_over_the_middle_atoms_eV": 0.33, "barrier_definition": "The bulk's HSE06 conduction edge, lined up on the electrostatic potential at the slab's middle atoms, less the slab's r²SCAN+rVV10 Fermi level. The range is the span of those atoms' line-ups. That span is between single sites of a thin, relaxed slab, and isn't the mean's error. In 173 test designs the innermost atoms alone moved the mean by at most about 0.25 eV.", "bulk_HSE06_and_r2SCAN_edges_seconds_on_16_CPUs": 10, "crystals": ["LiCl is indexed in Fm-3m, with a = 5.080 Å, as DFT relaxed it. It started from the Crystallography Open Database's entry 1010326, which PET-MAD relaxed first."], "structure_relaxed_by_PET_MAD": {"cell_angstrom": [[0.0, 5.08, 0.0], [-7.184, 0.0, 0.0], [0.0, 0.0, 25.628]], "elements": ["Cl", "Cl", "Li", "Li", "Cl", "Cl", "Li", "Li", "Cl", "Cl", "Li", "Li", "Cl", "Cl", "Li", "Li", "Cl", "Cl", "Li", "Li", "Ni", "Ni", "Ni", "Ni", "Ni", "Ni", "Ni", "Ni", "Ni", "Ni", "Ni", "Ni", "Ni", "Ni", "Ni", "Ni", "Ni", "Ni", "Ni", "Ni", "Ni", "Ni", "Ni", "Ni"], "positions_angstrom": [[-3.6, 2.537, 5.5], [-0.008, 2.537, 5.5], [-3.597, 5.066, 5.786], [-0.005, 5.066, 5.786], [-1.802, 5.078, 7.337], [-5.394, 5.078, 7.337], [-1.813, 2.533, 7.188], [-5.405, 2.533, 7.188], [-3.592, 2.54, 9.146], [0.0, 2.54, 9.146], [-3.592, 0.0, 9.146], [0.0, 0.0, 9.146], [-1.774, 0.005, 10.986], [-5.412, 0.005, 10.986], [-1.803, 2.545, 10.874], [-5.382, 2.545, 10.877], [-3.592, 2.514, 12.676], [0.002, 2.576, 12.893], [-3.592, 5.003, 12.623], [-0.002, 5.064, 12.691], [-3.608, 5.373, 15.123], [-1.221, 5.359, 15.088], [-5.994, 5.358, 15.089], [-3.606, 7.944, 14.887], [-1.215, 7.928, 14.939], [-5.997, 7.926, 14.933], [-4.809, 6.677, 16.68], [-2.41, 6.677, 16.681], [-0.017, 6.656, 16.684], [-4.807, 4.058, 16.676], [-2.41, 4.06, 16.677], [-0.016, 4.083, 16.694], [-3.609, 5.37, 18.395], [-1.215, 5.37, 18.395], [-6.004, 5.37, 18.395], [-3.609, 7.91, 18.395], [-1.215, 7.91, 18.395], [-6.004, 7.91, 18.395], [-4.807, 6.64, 20.128], [-2.412, 6.64, 20.128], [-0.017, 6.64, 20.128], [-4.807, 4.1, 20.128], [-2.412, 4.1, 20.128], [-0.017, 4.1, 20.128]]}, "structure_relaxed_by_DFT": {"cell_angstrom": [[0.0, 5.08, 0.0], [-7.184, 0.0, 0.0], [0.0, 0.0, 25.628]], "elements": ["Cl", "Cl", "Li", "Li", "Cl", "Cl", "Li", "Li", "Cl", "Cl", "Li", "Li", "Cl", "Cl", "Li", "Li", "Cl", "Cl", "Li", "Li", "Ni", "Ni", "Ni", "Ni", "Ni", "Ni", "Ni", "Ni", "Ni", "Ni", "Ni", "Ni", "Ni", "Ni", "Ni", "Ni", "Ni", "Ni", "Ni", "Ni", "Ni", "Ni", "Ni", "Ni"], "positions_angstrom": [[-3.6, 2.537, 5.5], [-0.008, 2.537, 5.5], [-3.597, 5.066, 5.786], [-0.005, 5.066, 5.786], [-1.802, 5.078, 7.337], [-5.394, 5.078, 7.337], [-1.813, 2.533, 7.188], [-5.405, 2.533, 7.188], [-3.592, 2.54, 9.146], [0.0, 2.54, 9.146], [-3.592, 0.0, 9.146], [0.0, 0.0, 9.146], [-1.778, 0.004, 10.932], [-5.409, 0.004, 10.931], [-1.792, 2.545, 10.95], [-5.394, 2.545, 10.947], [-3.597, 2.528, 12.576], [-0.003, 2.569, 12.754], [-3.593, 5.014, 12.606], [-0.002, 5.046, 12.668], [-3.606, 5.365, 15.116], [-1.222, 5.353, 15.083], [-5.988, 5.353, 15.084], [-3.605, 7.946, 14.859], [-1.227, 7.925, 14.924], [-5.982, 7.925, 14.922], [-4.805, 6.679, 16.673], [-2.405, 6.678, 16.673], [-0.013, 6.659, 16.666], [-4.808, 4.056, 16.676], [-2.402, 4.056, 16.676], [-0.013, 4.086, 16.683], [-3.605, 5.373, 18.42], [-1.211, 5.373, 18.42], [-6.0, 5.373, 18.42], [-3.605, 7.913, 18.42], [-1.211, 7.913, 18.42], [-6.0, 7.913, 18.42], [-4.803, 6.643, 20.153], [-2.408, 6.643, 20.153], [-0.013, 6.643, 20.153], [-4.803, 4.103, 20.153], [-2.408, 4.103, 20.153], [-0.013, 4.103, 20.153]]}, "run_times": ["search of a film's placings with PET-MAD (44 atoms): 35 s on 16 vCPUs (AMD EPYC).", "r²SCAN+rVV10 relaxation of a slab, 5 runs (20 to 44 atoms): 17 to 242 s each on 16 vCPUs (AMD EPYC).", "r²SCAN+rVV10 levels of a slab (44 atoms): 149 s on 16 vCPUs (Intel Xeon)."]}